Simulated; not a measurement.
{"title": "Electromigration barriers: the Si vacancy on ZrSi(111)", "crystal": {"formula": "ZrSi", "structure": "CrB type", "space group": "Cmcm (63)", "r²SCAN conventional cell's edges in Å, and its angles": [3.769, 9.945, 3.76, 90.0, 90.0, 90.0]}, "face": "An ideal cut, bare and relaxed, with no search for a reconstruction or segregation. It has Si and Zr outermost. Of this plane's 2 ideal cuts it's the lowest in r²SCAN, at the exact composition. Of the 5 densest lattice planes that were compared, this has the lowest r²SCAN surface energy, as the mean of a cut's two sides. Those cuts are all between whole layers. A face with only part of its top layer wasn't among them, and can be lower.", "method": "Plane-wave PAW DFT, in a periodic slab of 64 atoms, 8.7 Å thick, with its lowest layers held, about 15 Å of vacuum and a dipole correction, at the perfect crystal's lattice at 0 K, with no spin–orbit coupling or zero-point energy. The learned potential PET-MAD proposed the starting structures, and gives none of the values. Structures and vibrations are r²SCAN's, without spin, with 0.25 eV of Gaussian smearing and k-points about 0.24 Å⁻¹ apart. Energies are single points on an interpolated mesh that is twice as fine, extrapolated from 0.15 eV of smearing to none, each with a search for lower electronic and magnetic states at 0.30 Å⁻¹. PBEsol and RPBE take those structures, scaled to their own volumes of the crystal. The smooth cutoff's middle is 360 eV in r²SCAN and 360 eV in the others. The vibrations of the saddle of hop 5 were run separately, in 3 minutes on an H100, and aren't among its listed runs.", "lab_check": "This method missed its lab check. The main method differed from 11 measured barriers of a metal's own adatom, on faces of Al, Cu, Ir, Rh and W, by 22% on average (9 too high), and gave no value for 1 more. Our limit for passing is 20%. Vacancies, formation energies and compounds' faces are unchecked.", "our_tests": "In r²SCAN, on pure metals, larger slabs moved 47 defects' easiest barriers on average by 5% of their mean size (0.29 eV at most, and 8 by over 10%), their formation energies by 10% (0.22 eV, and 22), and 39 activation energies by 4% (0.28 eV, and 7). Denser k-points moved barriers and activation energies by under 1% on average, and δD's prefactor by up to twofold. Compounds' faces weren't tested so. A search can miss a lower form or route. ", "about": "As this defect travels it carries 1 Si atom the other way. A migration barrier is the highest saddle of the lowest route found on which the defect advances without end, over the lowest form that has the same atoms, which needn't lie on that route. How much it carries depends on its number too, so the activation energy adds its formation energy, with atoms taken from or given to the bulk. That is an effective energy at 300 °C, with the chemical potentials that the bulk's single defects set at the exact composition. δD is its number per area in equilibrium, with its vibrations' entropy, times its diffusion coefficient and an atom's volume, on a terrace with no steps or thermal expansion. Neither δD nor the activation energy is given where it forms for under 0.15 eV in this slab, since a face with so cheap a defect wouldn't stay as it was cut. Rates are from classical harmonic transition-state theory, with the forms in equilibrium with each other, and are poor for barriers under about 0.15 eV. All methods use r²SCAN's vibrations of all the free atoms, in which any mode under 0.7 THz counts as that, but for a saddle's unstable one. Diffusion is that of a walk on the listed hops. A hop with no prefactor of its own takes that of r²SCAN's limiting one, and a form with no vibrations of its own takes the entropy of r²SCAN's lowest. The walk's count of parallel paths can be threefold off. The temperatures stand for a working chip, an accelerated test and the hottest step in making its wiring, at zero pressure. The current's force isn't calculated here. Lengths are in Å, volumes in Å³, charges in e and moments in μB. Bader charges are rough, and are left out where the program found their basins unstable.", "search": {"about": "The potential tried hops of near atoms of either element into an empty site, and of two in a chain where one alone fell back. The defect had to stay within about 5 Å across, with at most three further misplaced atoms or empty sites, and no deeper than 1.6 Å. That width left out its displaced neighbours. A second search, from another seed, went on from the first. It sought no saddle over 7 eV. r²SCAN screened the likely hops by single points, and refined the lowest routes by climbing-image elastic bands.", "on the potential": {"forms": 35, "elastic bands": 83}, "in r²SCAN": {"single points": 9, "relaxations": 4, "elastic bands": 5}}, "supercell": [[10.635, 0.0, 0.0], [2.6714, 10.3072, 0.0], [0.0, 0.0, 24.0]], "top layers of the clean face, in r²SCAN": {"Si": {"mean Bader charge": -1.28}, "Zr": {"mean Bader charge": 1.36}}, "forms, with energies over each method's lowest": [{"form": 1, "energy, eV": {"r²SCAN": 0.0, "PBEsol": 0.0, "RPBE": 0.0}, "in r²SCAN": {"parts": [{"part": "Si vacancy", "site's depth under the top": 0.0, "neighbours": {"Si": "1 at 2.46", "Zr": "1 at 2.75, 2 at 2.77, 1 at 2.87, 1 at 2.98"}, "neighbours in the perfect cell": {"Si": "1 at 2.43", "Zr": "1 at 2.70, 1 at 2.78, 1 at 2.80, 1 at 2.81, 1 at 2.94"}, "neighbours' mean Bader charges": {"Si": -1.49, "Zr": 1.18}}], "structure": {"elements, in order": "Si12Zr12Si19Zr20", "positions": [[2.5891, 1.3737, 6.5], [5.3746, 4.7798, 7.3848], [3.9248, 3.7839, 9.0714], [3.9248, 6.5273, 6.5], [6.7103, 9.9334, 7.3848], [5.2605, 8.9375, 9.0714], [7.9066, 1.3737, 6.5], [10.6921, 4.7798, 7.3848], [9.2423, 3.7839, 9.0714], [9.2423, 6.5273, 6.5], [12.0278, 9.9334, 7.3848], [10.578, 8.9375, 9.0714], [2.6322, 4.1124, 6.6727], [5.3314, 2.0411, 7.2121], [2.6322, 1.369, 9.2442], [3.9679, 9.266, 6.6727], [6.6671, 7.1947, 7.2121], [3.9679, 6.5226, 9.2442], [7.9497, 4.1124, 6.6727], [10.6489, 2.0411, 7.2121], [7.9497, 1.369, 9.2442], [9.2854, 9.266, 6.6727], [11.9846, 7.1947, 7.2121], [9.2854, 6.5226, 9.2442], [5.3794, 2.0386, 9.9475], [3.9156, 1.0422, 11.6229], [1.3444, 4.4333, 12.5215], [5.2827, 3.4586, 14.4552], [6.7174, 7.1922, 9.9485], [5.2554, 6.1966, 11.6264], [2.6974, 9.5949, 12.542], [6.6276, 8.6025, 14.4448], [2.7904, 6.7761, 15.1699], [10.7082, 2.0387, 9.9697], [9.2316, 1.0506, 11.6214], [6.676, 4.4379, 12.5202], [10.594, 3.4581, 14.3495], [6.7664, 1.6494, 15.1668], [12.0341, 7.1948, 9.9488], [10.5674, 6.2095, 11.6268], [8.0184, 9.5873, 12.5054], [11.9509, 8.6097, 14.4294], [8.0913, 6.808, 15.1719], [1.3593, 4.4478, 9.7925], [3.9625, 3.7823, 11.8493], [1.3314, 1.71, 12.4279], [4.0847, 1.0106, 14.2856], [2.6591, 4.1271, 14.7861], [2.6987, 9.604, 9.794], [5.3037, 8.933, 11.8528], [2.6687, 6.8642, 12.3753], [5.3423, 6.1932, 14.3227], [4.0207, 9.2322, 14.8084], [6.6792, 4.4516, 9.7819], [9.2763, 3.7967, 11.8219], [6.6535, 1.7149, 12.3618], [9.2917, 1.045, 14.286], [7.9943, 4.1451, 14.8092], [8.0166, 9.6054, 9.7801], [10.6281, 8.9396, 11.8337], [7.9949, 6.8634, 12.3634], [10.6514, 6.2001, 14.3154], [9.3266, 9.2972, 14.803]]}}}, {"form": 2, "energy, eV": {"r²SCAN": 0.64, "PBEsol": 0.75, "RPBE": 0.62}, "in r²SCAN": {"parts": [{"part": "Si vacancy", "site's depth under the top": 0.7}]}}, {"form": 3, "energy, eV": {"r²SCAN": 2.54, "PBEsol": 2.47, "RPBE": 2.36}, "in r²SCAN": {"parts": [{"part": "Si vacancy", "site's depth under the top": 0.0}, {"part": "Si vacancy", "site's depth under the top": 0.0}, {"part": "Si adatom", "height over the top": 1.06, "straight beneath": "Si, 2.2 down", "neighbours": {"Si": "1 at 2.28, 1 at 2.72", "Zr": "1 at 2.86, 1 at 3.00, 1 at 3.02"}}], "the parts' distances from each other": [5.32, 4.46, 4.12]}}], "hops, with energies likewise": [{"hop": 1, "from form": 1, "to form": 2, "moves": ["Si goes 2.52 Å, from Si's site to Si's site"], "saddle, eV": {"r²SCAN": 1.46, "PBEsol": 1.43, "RPBE": 1.34}}, {"hop": 2, "from form": 1, "to form": 3, "moves": ["Si goes 4.07 Å, from Si's site to off the sites"], "saddle, eV": {"r²SCAN": 3.05, "PBEsol": 3.02, "RPBE": 2.77}}, {"hop": 3, "from form": 1, "to form": 1, "moves": ["Si goes 5.32 Å, from Si's site to Si's site"], "saddle, eV": {"r²SCAN": 3.2, "PBEsol": 3.15, "RPBE": 2.92}, "r²SCAN Vineyard prefactor from form 1, THz": 63.0}, {"hop": 4, "from form": 1, "to form": 1, "moves": ["Si goes 5.32 Å, from Si's site to Si's site"], "saddle, eV": {"r²SCAN": 3.39, "PBEsol": 3.33, "RPBE": 3.08}, "r²SCAN Vineyard prefactor from form 1, THz": 120.0}, {"hop": 5, "from form": 2, "to form": 1, "moves": ["Si goes 4.25 Å, from Si's site to Si's site"], "saddle, eV": {"r²SCAN": 3.48, "PBEsol": 3.64, "RPBE": 3.21}, "r²SCAN Vineyard prefactor from form 1, THz": 200.0}], "directions": {"along [1-10]": {"the hops in one period of r²SCAN's route, each in some orientation and sense": [3], "limiting hop": {"r²SCAN": 3, "PBEsol": 3, "RPBE": 3}, "migration barrier, eV": {"r²SCAN": 3.2, "PBEsol": 3.15, "RPBE": 2.92, "spread": "0.29 eV, or 9% of their mean size"}, "activation energy, with its formation, eV": {"r²SCAN": 5.34, "PBEsol": 5.26, "RPBE": 4.95, "spread": "0.38 eV, or 7% of their mean size"}, "rates": {"r²SCAN unstable mode, i THz": 3.5, "r²SCAN Vineyard prefactor from form 1, in the fixed cell, THz": 63.0, "log10 of the passages over one such saddle each way, per second, over the number of defects in the lowest form": {"100 °C": {"r²SCAN": -29.5, "PBEsol": -28.7, "RPBE": -25.6, "spread": 3.9}, "300 °C": {"r²SCAN": -14.4, "PBEsol": -13.9, "RPBE": -11.9, "spread": 2.5}, "400 °C": {"r²SCAN": -10.2, "PBEsol": -9.8, "RPBE": -8.1, "spread": 2.1}}}, "log10 of the defect's own diffusion coefficient at 300 °C, in cm²/s": {"r²SCAN": -28.9, "PBEsol": -28.4, "RPBE": -26.4}, "log10 of δD, in cm³/s": {"100 °C": {"r²SCAN": -80.7, "PBEsol": -79.7, "RPBE": -75.5, "spread": 5.2}, "300 °C": {"r²SCAN": -55.5, "PBEsol": -54.9, "RPBE": -52.2, "spread": 3.3}, "400 °C": {"r²SCAN": -48.6, "PBEsol": -48.0, "RPBE": -45.7, "spread": 2.9}}, "limiting saddle, in r²SCAN": {"moving atoms": [{"element": "Si", "off the straight line": 1.32, "neighbours": {"Zr": "1 at 2.55, 1 at 2.60", "Si": "1 at 3.09"}, "Bader charge": -0.93}], "structure": {"elements, in order": "Si12Zr12Si19Zr20", "positions": [[2.5891, 1.3737, 6.5], [5.3746, 4.7798, 7.3848], [3.9248, 3.7839, 9.0714], [3.9248, 6.5273, 6.5], [6.7103, 9.9334, 7.3848], [5.2605, 8.9375, 9.0714], [7.9066, 1.3737, 6.5], [10.6921, 4.7798, 7.3848], [9.2423, 3.7839, 9.0714], [9.2423, 6.5273, 6.5], [12.0278, 9.9334, 7.3848], [10.578, 8.9375, 9.0714], [2.6322, 4.1124, 6.6727], [5.3314, 2.0411, 7.2121], [2.6322, 1.369, 9.2442], [3.9679, 9.266, 6.6727], [6.6671, 7.1947, 7.2121], [3.9679, 6.5226, 9.2442], [7.9497, 4.1124, 6.6727], [10.6489, 2.0411, 7.2121], [7.9497, 1.369, 9.2442], [9.2854, 9.266, 6.6727], [11.9846, 7.1947, 7.2121], [9.2854, 6.5226, 9.2442], [5.3853, 2.0408, 9.9599], [3.9119, 1.0477, 11.6141], [1.3373, 4.4347, 12.524], [5.2414, 3.4636, 14.3339], [6.72, 7.1949, 9.9513], [5.2565, 6.2066, 11.6245], [2.7239, 9.5833, 12.5126], [6.6318, 8.6274, 14.4346], [2.7762, 6.7794, 15.1667], [10.7041, 2.0383, 9.9683], [9.2281, 1.0389, 11.6023], [6.6678, 4.4417, 12.5551], [10.595, 3.4184, 14.4016], [8.645, 2.1049, 16.4024], [12.0307, 7.1931, 9.9478], [10.5598, 6.1994, 11.6319], [8.0253, 9.6033, 12.5476], [11.9468, 8.5516, 14.3657], [8.099, 6.8417, 15.1712], [1.3556, 4.4506, 9.7911], [3.9498, 3.8025, 11.8218], [1.3397, 1.7259, 12.4394], [4.0233, 1.0328, 14.2452], [2.6383, 4.1311, 14.7934], [2.7033, 9.6006, 9.7837], [5.3179, 8.9322, 11.8484], [2.6688, 6.8594, 12.3654], [5.3139, 6.2242, 14.3153], [3.9971, 9.2554, 14.8269], [6.6762, 4.4503, 9.7992], [9.2754, 3.7772, 11.8454], [6.6259, 1.7291, 12.4112], [9.3363, 0.9587, 14.2376], [7.9323, 4.1206, 14.9187], [8.0181, 9.6086, 9.7978], [10.6148, 8.9324, 11.8406], [7.9868, 6.8758, 12.3754], [10.6433, 6.1696, 14.3297], [9.3669, 9.3311, 14.8423]]}}}, "across [1-10]": {"the hops in one period of r²SCAN's route, each in some orientation and sense": [4], "limiting hop": {"r²SCAN": 4, "PBEsol": 4, "RPBE": 4}, "migration barrier, eV": {"r²SCAN": 3.39, "PBEsol": 3.33, "RPBE": 3.08, "spread": "0.32 eV, or 10% of their mean size"}, "activation energy, with its formation, eV": {"r²SCAN": 5.53, "PBEsol": 5.44, "RPBE": 5.11, "spread": "0.42 eV, or 8% of their mean size"}, "rates": {"r²SCAN unstable mode, i THz": 3.1, "r²SCAN Vineyard prefactor from form 1, in the fixed cell, THz": 120.0, "log10 of the passages over one such saddle each way, per second, over the number of defects in the lowest form": {"100 °C": {"r²SCAN": -31.8, "PBEsol": -30.9, "RPBE": -27.5, "spread": 4.3}, "300 °C": {"r²SCAN": -15.8, "PBEsol": -15.2, "RPBE": -13.0, "spread": 2.8}, "400 °C": {"r²SCAN": -11.3, "PBEsol": -10.9, "RPBE": -9.0, "spread": 2.3}}}, "log10 of the defect's own diffusion coefficient at 300 °C, in cm²/s": {"r²SCAN": -30.2, "PBEsol": -29.8, "RPBE": -27.5}, "log10 of δD, in cm³/s": {"100 °C": {"r²SCAN": -83.0, "PBEsol": -81.9, "RPBE": -77.4, "spread": 5.6}, "300 °C": {"r²SCAN": -56.9, "PBEsol": -56.2, "RPBE": -53.3, "spread": 3.6}, "400 °C": {"r²SCAN": -49.6, "PBEsol": -49.1, "RPBE": -46.6, "spread": 3.0}}, "limiting saddle, in r²SCAN": {"moving atoms": [{"element": "Si", "off the straight line": 2.06, "neighbours": {"Zr": "2 at 2.56", "Si": "1 at 2.93"}, "Bader charge": -0.82}], "structure": {"elements, in order": "Si12Zr12Si19Zr20", "positions": [[2.5891, 1.3737, 6.5], [5.3746, 4.7798, 7.3848], [3.9248, 3.7839, 9.0714], [3.9248, 6.5273, 6.5], [6.7103, 9.9334, 7.3848], [5.2605, 8.9375, 9.0714], [7.9066, 1.3737, 6.5], [10.6921, 4.7798, 7.3848], [9.2423, 3.7839, 9.0714], [9.2423, 6.5273, 6.5], [12.0278, 9.9334, 7.3848], [10.578, 8.9375, 9.0714], [2.6322, 4.1124, 6.6727], [5.3314, 2.0411, 7.2121], [2.6322, 1.369, 9.2442], [3.9679, 9.266, 6.6727], [6.6671, 7.1947, 7.2121], [3.9679, 6.5226, 9.2442], [7.9497, 4.1124, 6.6727], [10.6489, 2.0411, 7.2121], [7.9497, 1.369, 9.2442], [9.2854, 9.266, 6.6727], [11.9846, 7.1947, 7.2121], [9.2854, 6.5226, 9.2442], [5.376, 2.0377, 9.9464], [3.9186, 1.036, 11.6194], [1.348, 4.4447, 12.5548], [5.2701, 3.4431, 14.5124], [6.7131, 7.1898, 9.9441], [5.2474, 6.1871, 11.6211], [2.6827, 9.6089, 12.5579], [6.6437, 8.5572, 14.4104], [3.3441, 2.2595, 16.3808], [10.7088, 2.044, 9.964], [9.2294, 1.0628, 11.6189], [6.6696, 4.4303, 12.5095], [10.5931, 3.4643, 14.3341], [6.7526, 1.6394, 15.1689], [12.0493, 7.1959, 9.9695], [10.5697, 6.2102, 11.61], [8.0286, 9.5782, 12.4913], [11.9466, 8.6095, 14.3672], [8.0885, 6.7791, 15.1641], [1.362, 4.4506, 9.8031], [3.9652, 3.7637, 11.8673], [1.3184, 1.7205, 12.4321], [4.0539, 0.9561, 14.2996], [2.6526, 4.1944, 14.8634], [2.6976, 9.6046, 9.8107], [5.2896, 8.9305, 11.8606], [2.6657, 6.8777, 12.4578], [5.4137, 6.1617, 14.2908], [4.0401, 9.1885, 14.7849], [6.6762, 4.4533, 9.7774], [9.2774, 3.8003, 11.8107], [6.6555, 1.72, 12.3638], [9.2624, 1.0561, 14.2805], [7.9768, 4.1252, 14.7985], [8.0169, 9.6019, 9.7719], [10.6301, 8.9506, 11.8215], [7.9912, 6.8583, 12.348], [10.5821, 6.2212, 14.266], [9.3324, 9.2779, 14.7977]]}}}}, "for reference, copper's vacancy on (111), calculated alike": {"migration barrier, eV": {"r²SCAN": 0.74, "PBEsol": 0.75, "RPBE": 0.63}, "activation energy, with its formation, eV": {"r²SCAN": 1.61, "PBEsol": 1.68, "RPBE": 1.35}}, "doubts": ["Some of these results are doubtful; see the notes after them."], "notes_on_the_results": {"doubts": ["The search found other magnetic states, lower by up to 0.08 eV in r²SCAN. Their energies are used, but their structures weren't relaxed again. r²SCAN tends to overstate metals' magnetism."]}, "run_times": ["r²SCAN relaxation of the crystal, and its stresses in each functional, in the DFT code (4 atoms): 122 s on 16 vCPUs (AMD EPYC).", "r²SCAN relaxation of the clean face in the DFT code (16 atoms): 19 s on 16 vCPUs (Intel Xeon).", "r²SCAN relaxation, 5 runs (63 to 64 atoms): 8 to 14 s each on one H100.", "r²SCAN single point, with a search for lower electronic states, in the DFT code, 9 runs (63 to 64 atoms): 28 to 58 s each on one H100.", "PBEsol single point, with a search for lower electronic states, in the DFT code, 9 runs (63 to 64 atoms): 13 to 25 s each on one H100.", "RPBE single point, with a search for lower electronic states, in the DFT code, 9 runs (63 to 64 atoms): 14 to 31 s each on one H100.", "r²SCAN vibrations in the DFT code (64 atoms): 47 s on one H100.", "search for forms and paths on a learned potential, 2 runs (63 atoms): 506 to 610 s each on 16 vCPUs (AMD EPYC).", "r²SCAN single points on proposed structures in the DFT code, 2 runs (63 atoms): 12 s each on one H100.", "r²SCAN climbing-image elastic band in the DFT code, 5 runs (63 atoms): 19 to 33 s each on one H100.", "r²SCAN vibrations, for some of the atoms, in the DFT code, 9 runs (63 atoms): 49 to 71 s each on one H100."]}